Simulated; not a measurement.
{"formula": "CdPt3O6", "space_group": "Cmmm", "property": "electronic permittivity and Born charges", "method": {"name": "HSE06 perturbation theory, with the ions held, on the structure from r²SCAN", "program": "dft", "known_error": "In our tests of HSE06 on 19 crystals without moments, the electronic permittivity was typically 2% from the measured one, and at worst 35% too low."}, "notes": ["The indices and the reflectance, at normal incidence, hold well below the gap and above the vibrations, and the polarisability is by Clausius and Mossotti's relation. A single permittivity is a mean over directions, and the single index and the reflectance follow from the mean electronic permittivity. The principal indices are listed lowest first, and the birefringence is their spread.", "Tensors have x along a and y in the plane of a and b, and a Born tensor is that of the atom at its site's listed position, with a row for each direction of the field. An element's sites are numbered in the structure's order.", "The structure's stability wasn't tested in HSE06.", "The values leave out spin–orbit coupling.", "The remaining notes are on the crystal's structure and ground state.", "The gap of an oxide of Zn, Cd, In or tetravalent Sn in r²SCAN is often half the real one."], "caution": "Some of these results are doubtful; see the notes after them.", "structure": {"cell": {"a": 7.224, "b": 10.195, "c": 3.188}, "sites": [["Cd", "2a", 0, 0, 0], ["Pt", "2b", 0.5, 0, 0], ["Pt", "4f", 0.25, 0.25, 0.5], ["O", "4j", 0, 0.1624, 0.5], ["O", "8p", 0.2061, 0.3705, 0]], "relaxed_in": "r²SCAN", "starting_structure": "a calculated one from the Materials Project"}, "values": {"electronic_permittivity": 8.06, "refractive_index": 2.84, "principal_refractive_indices": [2.688, 2.738, 3.075], "birefringence": 0.387, "reflectance_below_the_gap": 0.229, "electronic_polarisability_Å3_per_formula_unit": 19.7, "electronic_permittivity_tensor": [[7.5, 0, 0], [0, 7.22, 0], [0, 0, 9.46]], "born_charges_e": [{"site": "Cd", "mean": 2.56, "tensor": [[2.16, 0, 0], [0, 3.31, 0], [0, 0, 2.22]]}, {"site": "Pt1", "mean": 0.78, "tensor": [[2.0, 0, 0], [0, 1.64, 0], [0, 0, -1.3]]}, {"site": "Pt2", "mean": 3.18, "tensor": [[2.79, 1.27, 0], [0.75, 1.57, 0], [0, 0, 5.18]]}, {"site": "O1", "mean": -1.75, "tensor": [[-3.17, 0, 0], [0, -1.19, 0], [0, 0, -0.91]]}, {"site": "O2", "mean": -1.55, "tensor": [[-0.85, 0.56, 0], [0.59, -1.43, 0], [0, 0, -2.36]]}]}, "ground_state": {"method": "r²SCAN", "program": "dft", "energy_above_hull_meV_per_atom": 0, "magnetic_order": "none"}, "notes_on_the_results": {"notes": ["Where the gap without exact exchange is narrow or closed, as it is here, HSE06's electronic permittivity can be far off."]}, "run_times": {"this_property": ["HSE06 single point (10 atoms, 72 k-points): 11 s on 16 vCPUs (AMD EPYC).", "HSE06 DFPT permittivity and Born charges with their ground state (10 atoms, 72 k-points, 432-point k-mesh for the field's response in a reduced basis, 768-point k-mesh for the sum of the electric susceptibility, 16-point k-mesh for the exact exchange in that response): 13 min on 32 vCPUs (AMD EPYC).", "Together these used 6.9 vCPU-hours."]}}